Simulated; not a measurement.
{"formula": "WB2", "space_group": "P6_3/mmc", "property": "electron–phonon coupling and superconductivity", "method": {"name": "Harmonic phonons and their coupling to the electrons by linear response in r²SCAN, without spin–orbit coupling, and then the isotropic Eliashberg equations, with an assumed μ* of 0.13, the conventional value (arXiv:cond-mat/9604124), which we take at the phonons' root mean square energy", "program": "dft", "known_error": "In our tests on 39 superconductors it gave 0.3 to 5.5 times the measured transition temperature, and typically 1.3 times, on 20 its λ was typically 1.5 times the value inferred from experiment, and a few metals that hardly superconduct, or don't, got transitions of up to 12 K."}, "notes": ["The mesh of phonons stands for a supercell 12 Å wide. The electrons' smearing of 0.4 eV, with which the phonons were calculated, can hide a weak charge-density wave. For the sums over the Fermi surface, the phonons and their coupling were interpolated onto a much denser mesh.", "Spin–orbit coupling is left out, which may matter with W.", "A transition temperature of zero means that none was found down to 0.1 K.", "Our own script gets the gap at 0 K, which is Δ and not 2Δ, from the isotropic transition by Mitrović's fit, the coherence length from that gap, and the penetration depth from λ and the plasma energy, as means over directions for a crystal without defects.", "The remaining notes are on the crystal's structure and ground state.", "A real form can lie above another if it is made at high pressure or temperature. DFT can also misrank two forms, as r²SCAN puts rutile above anatase, and hcp Co above bcc."], "caution": "Some of these results are doubtful; see the notes after them.", "values": {"electron_phonon_coupling_lambda": 0.36, "lambda_by_the_element_that_moves": {"W": 0.24, "B": 0.12}, "three_lowest_branches_share_of_lambda_percent": 25, "most_strongly_coupled_share_of_the_zone_that_gives_half_of_lambda_percent": 44, "superconducting_temperature_K": 0.23, "superconducting_temperature_at_other_mu_star_K": {"0.10": 0.65, "0.16": 0}, "superconducting_temperature_anisotropic_K": 0.32, "superconducting_temperature_by_mcmillans_formula_K": 0.27, "superconducting_temperature_by_allen_and_dynes_formula_K": 0.28, "superconducting_gap_meV": 0.035, "london_penetration_depth_nm": 40, "coherence_length_nm": 3100, "sommerfeld_coefficient_with_phonon_enhancement_mJ_per_K2_per_mol_of_formula_units": 2.2, "states_of_both_spins_at_fermi_level_per_eV_per_atom": 0.23, "plasma_energy_eV": 5.7, "root_mean_square_fermi_speed_1e6_m_per_s": 0.71, "coupling_weighted_logarithmic_mean_phonon_energy_meV": 30, "coupling_weighted_root_mean_square_phonon_energy_meV": 47, "lambda_times_mean_square_phonon_energy_meV2": 790, "phonon_energy_below_which_half_of_lambda_lies_meV": 21, "highest_phonon_energy_meV": 120}, "structure": {"cell": {"a": 3.01, "c": 13.971}, "sites": [["W", "4f", "1/3", "2/3", 0.6354], ["B", "2b", 0, 0, 0.25], ["B", "2c", "1/3", "2/3", 0.25], ["B", "4f", "1/3", "2/3", 0.0232]], "relaxed_in": "r²SCAN", "starting_structure": "a measured one from the Crystallography Open Database"}, "ground_state": {"method": "r²SCAN", "program": "dft", "energy_above_hull_meV_per_atom": 34, "magnetic_order": "none"}, "notes_on_the_results": {"notes": ["The density of states is averaged over much less than 0.1 eV, and a mean over that range differs from it.", "The anisotropic transition temperature is from equations that let the gap vary over the Fermi surface, and follow the density of states away from the Fermi level. At a quarter of that temperature, the middle 90% of the states at the Fermi level have gaps of 0.027 to 0.060 meV, a spread of 73% of their mean. With a transition under 1 K, that spread is unsure, and isn't among the values.", "With an eighth of the points on the mesh for the Fermi surface, λ comes out within 1%, and the transition within 0.1 K. The full mesh's density of states is within 3% of the converged one. The phonons' own mesh wasn't refined. At q = (0, 0, 0.5) and q = (0.5, 0, 0.5) in the reciprocal axes of the cell that is given, where a distortion would double the primitive cell, the phonons are merely interpolated, so an instability there could be missed.", "The remaining notes are on the crystal's structure and ground state.", "The crystal lies 34 meV per atom above another structure of this formula, one from our own calculations in space group P6_3/mmc too but with its atoms arranged differently."]}, "run_times": {"this_property": ["r²SCAN single point, 2 runs (12 atoms): 6 s (128 k-points) and 11 s (1,024 k-points) on 4 vCPUs (AMD EPYC).", "r²SCAN relaxation (12 atoms, 432 k-points, 5 steps): 7 s on 16 vCPUs (AMD EPYC).", "r²SCAN DFPT electron–phonon coupling with its ground state, Boltzmann resistivity and Eliashberg equations (12 atoms, 432 k-points, 16-point q-mesh, 8,192-point fine k- and q-mesh): 52 min on 60 vCPUs (Intel Xeon).", "Together these used 52 vCPU-hours."]}}